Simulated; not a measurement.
{"subject": "A step of wet etching: the Si–O bond of Si(OH)₂F–OSiH₃, attacked in water by water, helped by H₂SO₄, with 3 further water molecules", "context": "The cluster is a free molecule that stands for one site of SiO₂, with no lattice to hold it. The etchant is met in hot sulfuric acid. Clusters and etchants are crossed systematically, so this needn't be a workable etch, and one step's rate isn't a film's etch rate.", "cluster_smiles": "O[Si:1](O)(F)[O:2][SiH3]", "etchant_smiles": "[OH2:3].OS(O)(=O)=O", "numbered_atoms": "1 is the centre, 2 leaves it, and 3 or an atom like it attacks. Protons on N, O, S and halogens are free to move, so the names are of the starting forms.", "total_charge": 0, "method": {"search": "A learned potential (OrbMol-v2), with a correction for the solvent that we fitted to DFT, searched at random for the complexes, intermediates and saddles, with protons passing directly or by way of the other molecules. It kept only paths on which the named etchant breaks the named bond, though a water may bind the centre too, and which leave the cluster's other bonds whole. So an attack by another of the molecules, on another bond or on a capping group may be faster. Most of that search ran on a quicker network that we taught to copy the potential, which then refined the lowest. All structures are closed shells, so no path by way of radicals, or of the solid's own electrons and holes, was searched.", "structures_and_vibrations": "B3LYP-D4 in PySCF, in a C-PCM continuum of water with SMD's radii (but at least 2 Å for metals), then converged the lowest candidates, followed each saddle downhill to both its ends by relaxations in short steps, and gave the vibrations, by differences of its forces. Its basis is def2-SVP on H to F, and def2-TZVP on heavier atoms without the main groups' f functions, with diffuse functions on N, chalcogens and halogens. Every structure, vibration and energy here is from DFT or beyond. ", "energies": "Final energies are single points by PySCF, in the def2-TZVPD basis with density fitting, in SMD's continuum of water at 25 °C, with SMD18's radii for Br and I and at least 2 Å for each metal. Elements past Kr have def2's scalar-relativistic core potentials, and there is no other relativity, no spin–orbit coupling and no counterpoise correction. The second continuum is C-PCM, with 1.2 times the van der Waals radii (1.32 Å for H, and at least 2.4 Å for metals) and no surface tensions. The values in a vacuum are on the same structures. There most ions with two or more negative charges don't bind their last electrons, which only the basis holds in. CCSD(T) is a composite estimate of its basis limit in a vacuum, with ωB97M-V's solvation energy added: Hartree–Fock in quadruple zeta, MP2's correlation extrapolated from triple and quadruple zeta (both by PySCF), and Psi4's DLPNO-CCSD(T) less its local MP2 in triple zeta, with its normal cut-offs, but for a tight one on pairs and looser ones on triples. The bases are jun-cc-pV(n+d)Z for H, B to F and Al to Cl, cc-pwCVnZ for the d block, and aug-cc-pwCVnZ less its highest diffuse shell for the heavier p block, with core potentials from Cu on. The d block's outer cores and the heavier p block's d shells are correlated, and other cores are frozen. On 14 small reactions of ours, the local approximation was 0.014 eV (0.6% of their mean size) from canonical CCSD(T) on average, and at most 0.04 eV (3%), and bound every complex a little too weakly.", "charges_and_bond_orders": "Charges, Wiberg's bond orders (both in intrinsic atomic orbitals) and frontier levels are ωB97M-V's in SMD. Atoms are numbered by their lines in that point's own structure, and angles are in degrees.", "free_energies": "A free energy adds to each method's energy the zero-point and thermal terms of a rigid rotor and harmonic oscillator, with Grimme's free-rotor entropy for soft modes, at 1 mol/L. Each state is the lowest arrangement that was found for it, with no symmetry number or entropy of conformers, so values are for one bond. Changes of conformer and of hydrogen bonds, the moves of protons away from an intermediate's centre or within the reactants' and products' complexes, and a metal's uptake of water are all taken to be fast.", "barriers_and_rates": "The barrier is the largest rise in free energy along the path, from the separate reactants, their complex, or any intermediate that is reached before that rise's top. B3LYP-D4, with estimated thermal terms, judges which minima off the path are so reached. But where such a minimum seemed deep enough to raise the barrier, and its way in lay within about 30 kJ/mol of that top, ωB97M-V at 25 °C settles it for all methods. Every method's barrier is along the path that is lowest by ωB97M-V, which needn't be its own lowest. Rates are Eyring's, with no tunnelling or recrossing. The continuum is that of pure water at 25 °C at every temperature, which is a rough stand-in for a hot or concentrated bath, and its own entropy is counted in the energy. Bringing molecules together costs a gas's entropy here, so a barrier from the separate reactants probably grows too fast with temperature, by roughly 15 kJ/mol in 100 K, and these rates give no reliable activation energy."}, "known_errors": "These calculations missed their check against measurements, in every method. On 31 measured rates of molecules in water, ωB97M-V's barriers are 13 kJ/mol (17%) off on average, which is over a hundredfold in rate. It orders 49 of 53 clearly different pairs of molecules' rates rightly, but its differences are about as far off as the measured ones are large. Against 19 etch rates of Si, Ge and their compounds, each taken as one site's barrier, it's 27 kJ/mol (30%) off, and orders only 16 of 21 clear pairs rightly, so it doesn't predict selectivities. Its 22 activation energies are 30 kJ/mol (51%) too low on average. No molecule tested an oxidation, fluoride's attack on Si, or any bond of Si or Ge but Si–O, and nothing tested HfO₂, ZrO₂, a low-k film or any III–V compound but AlN. For Si–O bonds, ωB97M-V's barriers are 13 kJ/mol (19%) too high on average for four methylsiloxanes with H₃O⁺ and OH⁻, but 30 (30%) too low against six etch rates of silica. Water's own path also runs in such a bath, so a barrier above water's doesn't mean that this etchant slows the step. In our own tests, three new searches in place of the one, with an earlier and less thorough way of following them up, moved 102 barriers by 4 kJ/mol (6%) on average, 13 of them by over 10, and by at most 26. Converging and vibrating the structures again in a triple-zeta basis on every atom moved 21 smaller cases' barriers by 1.2 kJ/mol (1.4%) on average, and by at most 4. The forces leave out the grid's response. Adding it, on a finer grid, moved 34 structures' free energies by 0.3 kJ/mol on average (0.4% of a typical barrier), and by at most 3.", "separate_reactants": {"about": "The zero of every level is the cluster alone at 1 mol/L, and the etchant together with its waters at 1 mol/L, each in the continuum. That leaves out the coming together of HSO₄⁻ and H₃O⁺ from a dilute bath, whose free energy is +13 kJ/mol by ωB97M-V at 1 mol/L, from three waters round each.", "cluster": {"centre": "Si2", "centre's_charge": 2.03, "centre's_neighbours": [{"atoms": "Si2–O5", "group": "O(Si), which leaves", "length_ang": 1.601, "bond_order": 0.75, "charge": -1.02, "hydrogen_bonds_accepted": 0}, {"atoms": "Si2–O1", "group": "OH", "length_ang": 1.622, "bond_order": 0.77, "charge": -0.91, "hydrogen_bonds_accepted": 0, "angle_from_the_leaving_atom": 113}, {"atoms": "Si2–O3", "group": "OH", "length_ang": 1.62, "bond_order": 0.77, "charge": -0.91, "hydrogen_bonds_accepted": 0, "angle_from_the_leaving_atom": 109}, {"atoms": "Si2–F4", "group": "F", "length_ang": 1.611, "bond_order": 0.62, "charge": -0.59, "hydrogen_bonds_accepted": 0, "angle_from_the_leaving_atom": 107}], "highest_filled_eV": -11.373, "lowest_empty_eV": 0.613, "imaginary_modes_counted_as_real_per_cm": ["38i"]}, "etchant_with_its_waters": {"molecules": "HSO₄⁻ + H₃O⁺ + 3 H₂O", "highest_filled_eV": -10.392}}, "mechanism": "associative: the centre takes a new group, and the bond breaks afterwards", "lowest_path_found": [{"point": "the reactants' complex", "molecules": "Si₂H₅O₃F + HSO₄⁻ + H₃O⁺ + 3 H₂O", "free_energy_at_25_C_kJ_per_mol": {"ωB97M-V": 20.6, "PBE0-D3(BJ)": 16.4, "r²SCAN-D4": 15.2, "LC-ωPBE-D3(BJ)": 21.4, "ωB97M-V in C-PCM": 17.2}, "energy_without_thermal_terms_by_ωB97M-V_kJ_per_mol": -49.6, "centre": "Si2", "centre's_charge": 2.0, "centre's_neighbours": [{"atoms": "Si2–O5", "group": "O(Si), which leaves", "length_ang": 1.598, "bond_order": 0.77, "charge": -1.01, "hydrogen_bonds_accepted": 0}, {"atoms": "Si2–O1", "group": "OH", "length_ang": 1.622, "bond_order": 0.77, "charge": -0.91, "hydrogen_bonds_accepted": 1, "angle_from_the_leaving_atom": 116}, {"atoms": "Si2–O3", "group": "OH", "length_ang": 1.631, "bond_order": 0.74, "charge": -0.89, "hydrogen_bonds_accepted": 1, "angle_from_the_leaving_atom": 108}, {"atoms": "Si2–F4", "group": "F", "length_ang": 1.605, "bond_order": 0.63, "charge": -0.58, "hydrogen_bonds_accepted": 0, "angle_from_the_leaving_atom": 107}]}, {"point": "saddle 1", "what": "Between the two ends of its descents, Si2–O7 forms.", "unstable_mode_per_cm": "140i", "that_mode_mostly_changes": ["Si2–O7"], "free_energy_at_25_C_kJ_per_mol": {"ωB97M-V": 51.7, "PBE0-D3(BJ)": 58.1, "r²SCAN-D4": 52.3, "LC-ωPBE-D3(BJ)": 56.5, "ωB97M-V in C-PCM": 51.9}, "energy_without_thermal_terms_by_ωB97M-V_kJ_per_mol": -14.5, "centre": "Si2", "centre's_charge": 1.97, "centre's_neighbours": [{"atoms": "Si2–O5", "group": "O(Si), which leaves", "length_ang": 1.616, "bond_order": 0.73, "charge": -1.02, "hydrogen_bonds_accepted": 0}, {"atoms": "Si2–O1", "group": "OH", "length_ang": 1.632, "bond_order": 0.77, "charge": -0.9, "hydrogen_bonds_accepted": 0, "angle_from_the_leaving_atom": 119}, {"atoms": "Si2–O3", "group": "OH", "length_ang": 1.659, "bond_order": 0.69, "charge": -0.86, "hydrogen_bonds_accepted": 1, "angle_from_the_leaving_atom": 115}, {"atoms": "Si2–F4", "group": "F", "length_ang": 1.64, "bond_order": 0.57, "charge": -0.61, "hydrogen_bonds_accepted": 0, "angle_from_the_leaving_atom": 102}, {"atoms": "Si2–O7", "group": "OH₂", "length_ang": 2.327, "bond_order": 0.19, "charge": -0.75, "hydrogen_bonds_accepted": 0, "angle_from_the_leaving_atom": 80}]}, {"point": "intermediate 1", "what": "an adduct", "molecules": "Si₂H₇O₄F + HSO₄⁻ + H₃O⁺ + 2 H₂O", "free_energy_at_25_C_kJ_per_mol": {"ωB97M-V": 40.9, "PBE0-D3(BJ)": 40.9, "r²SCAN-D4": 38.2, "LC-ωPBE-D3(BJ)": 40.3, "ωB97M-V in C-PCM": 43.0}, "energy_without_thermal_terms_by_ωB97M-V_kJ_per_mol": -28.5, "centre": "Si2", "centre's_charge": 1.94, "centre's_neighbours": [{"atoms": "Si2–O5", "group": "O(Si), which leaves", "length_ang": 1.642, "bond_order": 0.7, "charge": -1.02, "hydrogen_bonds_accepted": 0}, {"atoms": "Si2–O1", "group": "OH", "length_ang": 1.657, "bond_order": 0.74, "charge": -0.91, "hydrogen_bonds_accepted": 0, "angle_from_the_leaving_atom": 122}, {"atoms": "Si2–O3", "group": "OH", "length_ang": 1.695, "bond_order": 0.64, "charge": -0.84, "hydrogen_bonds_accepted": 2, "angle_from_the_leaving_atom": 116}, {"atoms": "Si2–F4", "group": "F", "length_ang": 1.691, "bond_order": 0.53, "charge": -0.64, "hydrogen_bonds_accepted": 0, "angle_from_the_leaving_atom": 94}, {"atoms": "Si2–O7", "group": "OH₂", "length_ang": 1.893, "bond_order": 0.39, "charge": -0.71, "hydrogen_bonds_accepted": 0, "angle_from_the_leaving_atom": 90}]}, {"point": "saddle 2", "what": "Between the two ends of its descents, H29 moves from O15 to O13.", "unstable_mode_per_cm": "412i", "that_mode_mostly_changes": ["O15–H29", "O13–H29"], "free_energy_at_25_C_kJ_per_mol": {"ωB97M-V": 62.1, "PBE0-D3(BJ)": 59.7, "r²SCAN-D4": 50.2, "LC-ωPBE-D3(BJ)": 60.2, "ωB97M-V in C-PCM": 69.6}, "energy_without_thermal_terms_by_ωB97M-V_kJ_per_mol": -7.7, "centre": "Si2", "centre's_charge": 1.93, "centre's_neighbours": [{"atoms": "Si2–O5", "group": "O(Si), which leaves", "length_ang": 1.765, "bond_order": 0.52, "charge": -1.0, "hydrogen_bonds_accepted": 1}, {"atoms": "Si2–O1", "group": "OH", "length_ang": 1.689, "bond_order": 0.66, "charge": -0.85, "hydrogen_bonds_accepted": 1, "angle_from_the_leaving_atom": 91}, {"atoms": "Si2–O3", "group": "OH", "length_ang": 1.661, "bond_order": 0.73, "charge": -0.9, "hydrogen_bonds_accepted": 0, "angle_from_the_leaving_atom": 90}, {"atoms": "Si2–F4", "group": "F", "length_ang": 1.696, "bond_order": 0.51, "charge": -0.65, "hydrogen_bonds_accepted": 0, "angle_from_the_leaving_atom": 177}, {"atoms": "Si2–O15", "group": "OH", "length_ang": 1.726, "bond_order": 0.58, "charge": -0.77, "hydrogen_bonds_accepted": 1, "angle_from_the_leaving_atom": 90}], "other_changing_bonds": [{"atoms": "O13–H29", "length_ang": 1.193, "bond_order": 0.43}, {"atoms": "O15–H29", "length_ang": 1.221, "bond_order": 0.4}]}, {"point": "intermediate 2", "what": "an adduct", "molecules": "Si₂H₆O₄F⁻ + HSO₄⁻ + 2 H₃O⁺ + H₂O", "free_energy_at_25_C_kJ_per_mol": {"ωB97M-V": 61.1, "PBE0-D3(BJ)": 57.2, "r²SCAN-D4": 52.9, "LC-ωPBE-D3(BJ)": 57.5, "ωB97M-V in C-PCM": 71.2}, "energy_without_thermal_terms_by_ωB97M-V_kJ_per_mol": -16.2, "centre": "Si2", "centre's_charge": 1.92, "centre's_neighbours": [{"atoms": "Si2–O5", "group": "O(Si), which leaves", "length_ang": 1.773, "bond_order": 0.51, "charge": -0.99, "hydrogen_bonds_accepted": 1}, {"atoms": "Si2–O1", "group": "OH", "length_ang": 1.7, "bond_order": 0.63, "charge": -0.84, "hydrogen_bonds_accepted": 1, "angle_from_the_leaving_atom": 89}, {"atoms": "Si2–O3", "group": "OH", "length_ang": 1.667, "bond_order": 0.72, "charge": -0.9, "hydrogen_bonds_accepted": 0, "angle_from_the_leaving_atom": 90}, {"atoms": "Si2–F4", "group": "F", "length_ang": 1.715, "bond_order": 0.5, "charge": -0.65, "hydrogen_bonds_accepted": 0, "angle_from_the_leaving_atom": 178}, {"atoms": "Si2–O15", "group": "OH", "length_ang": 1.692, "bond_order": 0.65, "charge": -0.85, "hydrogen_bonds_accepted": 1, "angle_from_the_leaving_atom": 91}]}, {"point": "saddle 3", "what": "Between the two ends of its descents, H27 moves from O14 to O5.", "unstable_mode_per_cm": "565i", "that_mode_mostly_changes": ["O5–H27", "O14–H27"], "free_energy_at_25_C_kJ_per_mol": {"ωB97M-V": 58.0, "PBE0-D3(BJ)": 54.2, "r²SCAN-D4": 46.8, "LC-ωPBE-D3(BJ)": 54.5, "ωB97M-V in C-PCM": 63.1}, "energy_without_thermal_terms_by_ωB97M-V_kJ_per_mol": -8.3, "note": "By ωB97M-V, with the thermal terms, it lies under a neighbouring minimum, and so is no barrier from that side.", "centre": "Si2", "centre's_charge": 1.92, "centre's_neighbours": [{"atoms": "Si2–O5", "group": "O(Si), which leaves", "length_ang": 1.841, "bond_order": 0.45, "charge": -0.92, "hydrogen_bonds_accepted": 1}, {"atoms": "Si2–O1", "group": "OH", "length_ang": 1.681, "bond_order": 0.67, "charge": -0.86, "hydrogen_bonds_accepted": 1, "angle_from_the_leaving_atom": 90}, {"atoms": "Si2–O3", "group": "OH", "length_ang": 1.655, "bond_order": 0.73, "charge": -0.89, "hydrogen_bonds_accepted": 0, "angle_from_the_leaving_atom": 87}, {"atoms": "Si2–F4", "group": "F", "length_ang": 1.704, "bond_order": 0.5, "charge": -0.61, "hydrogen_bonds_accepted": 1, "angle_from_the_leaving_atom": 179}, {"atoms": "Si2–O15", "group": "OH", "length_ang": 1.683, "bond_order": 0.66, "charge": -0.85, "hydrogen_bonds_accepted": 1, "angle_from_the_leaving_atom": 90}], "other_changing_bonds": [{"atoms": "O5–H27", "length_ang": 1.214, "bond_order": 0.41}, {"atoms": "O14–H27", "length_ang": 1.206, "bond_order": 0.42}]}, {"point": "intermediate 3", "what": "an adduct", "molecules": "Si₂H₇O₄F + HSO₄⁻ + H₃O⁺ + 2 H₂O", "free_energy_at_25_C_kJ_per_mol": {"ωB97M-V": 60.7, "PBE0-D3(BJ)": 60.0, "r²SCAN-D4": 55.4, "LC-ωPBE-D3(BJ)": 59.6, "ωB97M-V in C-PCM": 60.8}, "energy_without_thermal_terms_by_ωB97M-V_kJ_per_mol": -13.0, "centre": "Si2", "centre's_charge": 1.94, "centre's_neighbours": [{"atoms": "Si2–O5", "group": "OH(Si), which leaves", "length_ang": 1.926, "bond_order": 0.37, "charge": -0.86, "hydrogen_bonds_accepted": 0}, {"atoms": "Si2–O1", "group": "OH", "length_ang": 1.669, "bond_order": 0.68, "charge": -0.85, "hydrogen_bonds_accepted": 1, "angle_from_the_leaving_atom": 88}, {"atoms": "Si2–O3", "group": "OH", "length_ang": 1.65, "bond_order": 0.73, "charge": -0.89, "hydrogen_bonds_accepted": 0, "angle_from_the_leaving_atom": 84}, {"atoms": "Si2–F4", "group": "F", "length_ang": 1.666, "bond_order": 0.54, "charge": -0.63, "hydrogen_bonds_accepted": 0, "angle_from_the_leaving_atom": 180}, {"atoms": "Si2–O15", "group": "OH", "length_ang": 1.677, "bond_order": 0.67, "charge": -0.85, "hydrogen_bonds_accepted": 1, "angle_from_the_leaving_atom": 88}]}, {"point": "saddle 4", "what": "Between the two ends of its descents, Si2–O5 breaks.", "unstable_mode_per_cm": "143i", "that_mode_mostly_changes": ["Si2–O5"], "free_energy_at_25_C_kJ_per_mol": {"ωB97M-V": 63.7, "PBE0-D3(BJ)": 66.5, "r²SCAN-D4": 62.1, "LC-ωPBE-D3(BJ)": 68.7, "ωB97M-V in C-PCM": 62.9}, "energy_without_thermal_terms_by_ωB97M-V_kJ_per_mol": -8.0, "centre": "Si2", "centre's_charge": 1.97, "centre's_neighbours": [{"atoms": "Si2–O5", "group": "OH(Si), which leaves", "length_ang": 2.289, "bond_order": 0.2, "charge": -0.86, "hydrogen_bonds_accepted": 0}, {"atoms": "Si2–O1", "group": "OH", "length_ang": 1.634, "bond_order": 0.74, "charge": -0.87, "hydrogen_bonds_accepted": 1, "angle_from_the_leaving_atom": 84}, {"atoms": "Si2–O3", "group": "OH", "length_ang": 1.635, "bond_order": 0.75, "charge": -0.89, "hydrogen_bonds_accepted": 0, "angle_from_the_leaving_atom": 77}, {"atoms": "Si2–F4", "group": "F", "length_ang": 1.64, "bond_order": 0.58, "charge": -0.61, "hydrogen_bonds_accepted": 0, "angle_from_the_leaving_atom": 178}, {"atoms": "Si2–O15", "group": "OH", "length_ang": 1.659, "bond_order": 0.69, "charge": -0.86, "hydrogen_bonds_accepted": 1, "angle_from_the_leaving_atom": 81}]}, {"point": "the products' complex", "molecules": "SiH₃O₃F + HSO₄⁻ + SiH₄O + H₃O⁺ + 2 H₂O", "free_energy_at_25_C_kJ_per_mol": {"ωB97M-V": 32.5, "PBE0-D3(BJ)": 25.3, "r²SCAN-D4": 25.1, "LC-ωPBE-D3(BJ)": 32.7, "ωB97M-V in C-PCM": 31.2}, "energy_without_thermal_terms_by_ωB97M-V_kJ_per_mol": -33.8, "centre": "Si2", "centre's_charge": 2.02, "centre's_neighbours": [{"atoms": "Si2–O5", "group": "OH(Si), which leaves", "length_ang": 4.436, "bond_order": 0, "charge": -0.89, "hydrogen_bonds_accepted": 1}, {"atoms": "Si2–O1", "group": "OH", "length_ang": 1.609, "bond_order": 0.81, "charge": -0.93, "hydrogen_bonds_accepted": 0}, {"atoms": "Si2–O3", "group": "OH", "length_ang": 1.641, "bond_order": 0.71, "charge": -0.87, "hydrogen_bonds_accepted": 1}, {"atoms": "Si2–F4", "group": "F", "length_ang": 1.604, "bond_order": 0.63, "charge": -0.58, "hydrogen_bonds_accepted": 0}, {"atoms": "Si2–O7", "group": "OH", "length_ang": 1.62, "bond_order": 0.76, "charge": -0.91, "hydrogen_bonds_accepted": 1}]}], "barrier": {"at_25_C_kJ_per_mol": {"ωB97M-V": 63.7, "PBE0-D3(BJ)": 66.5, "r²SCAN-D4": 62.1, "LC-ωPBE-D3(BJ)": 68.7, "ωB97M-V in C-PCM": 71.2}, "range_over_the_methods_kJ_per_mol": 9.1, "that_range_as_percent_of_ωB97M-V's_barrier": 14, "by_ωB97M-V_it_runs": "from the separate reactants to saddle 4", "its_parts_by_ωB97M-V_kJ_per_mol": {"energy_in_a_vacuum": -42.2, "the_continuum": 34.2, "zero_point_energy": 12.1, "thermal_enthalpy": -4.4, "minus_T_times_entropy": 63.9}, "the_same_rise_by_the_structures'_B3LYP-D4_kJ_per_mol": 63.0}, "rates": [{"celsius": 25, "barrier_by_ωB97M-V_kJ_per_mol": 63.7, "log10_of_the_rate_per_second_with_1_mol_per_L_of_etchant_with_its_parts_together": {"ωB97M-V": 1.6, "PBE0-D3(BJ)": 1.1, "r²SCAN-D4": 1.9, "LC-ωPBE-D3(BJ)": 0.8, "ωB97M-V in C-PCM": 0.3}}, {"celsius": 80, "barrier_by_ωB97M-V_kJ_per_mol": 75.3, "log10_of_the_rate_per_second_with_1_mol_per_L_of_etchant_with_its_parts_together": {"ωB97M-V": 1.7, "PBE0-D3(BJ)": 1.3, "r²SCAN-D4": 2.0, "LC-ωPBE-D3(BJ)": 1.0, "ωB97M-V in C-PCM": 0.5}}, {"celsius": 160, "barrier_by_ωB97M-V_kJ_per_mol": 92.3, "log10_of_the_rate_per_second_with_1_mol_per_L_of_etchant_with_its_parts_together": {"ωB97M-V": 1.8, "PBE0-D3(BJ)": 1.5, "r²SCAN-D4": 2.0, "LC-ωPBE-D3(BJ)": 1.2, "ωB97M-V in C-PCM": 0.8}}], "another_path": {"mechanism": "associative: the centre takes a new group, and the bond breaks afterwards", "points": ["the reactants' complex", "saddle 1", "intermediate 1", {"point": "saddle 5", "what": "Between the two ends of its descents, H23 moves from O1 to O14 and H27 moves from O7 to O5.", "unstable_mode_per_cm": "350i", "that_mode_mostly_changes": ["O7–H27", "O5–H27"], "free_energy_at_25_C_kJ_per_mol": {"ωB97M-V": 65.6, "PBE0-D3(BJ)": 63.7, "r²SCAN-D4": 56.6, "LC-ωPBE-D3(BJ)": 61.6, "ωB97M-V in C-PCM": 70.6}, "energy_without_thermal_terms_by_ωB97M-V_kJ_per_mol": 3.0, "centre": "Si2", "centre's_charge": 1.93, "centre's_neighbours": [{"atoms": "Si2–O5", "group": "OH(Si), which leaves", "length_ang": 1.859, "bond_order": 0.42, "charge": -0.9, "hydrogen_bonds_accepted": 0}, {"atoms": "Si2–O1", "group": "OH", "length_ang": 1.685, "bond_order": 0.64, "charge": -0.84, "hydrogen_bonds_accepted": 1, "angle_from_the_leaving_atom": 88}, {"atoms": "Si2–O3", "group": "OH", "length_ang": 1.654, "bond_order": 0.74, "charge": -0.89, "hydrogen_bonds_accepted": 0, "angle_from_the_leaving_atom": 86}, {"atoms": "Si2–F4", "group": "F", "length_ang": 1.686, "bond_order": 0.53, "charge": -0.64, "hydrogen_bonds_accepted": 0, "angle_from_the_leaving_atom": 179}, {"atoms": "Si2–O15", "group": "OH", "length_ang": 1.68, "bond_order": 0.67, "charge": -0.86, "hydrogen_bonds_accepted": 1, "angle_from_the_leaving_atom": 89}], "other_changing_bonds": [{"atoms": "O1–H23", "length_ang": 1.374, "bond_order": 0.27}, {"atoms": "O5–H27", "length_ang": 1.154, "bond_order": 0.47}, {"atoms": "O7–H27", "length_ang": 1.271, "bond_order": 0.36}, {"atoms": "O14–H23", "length_ang": 1.082, "bond_order": 0.56}]}, "intermediate 3", "saddle 4", "the products' complex"], "barrier_at_25_C_kJ_per_mol": {"ωB97M-V": 65.6, "PBE0-D3(BJ)": 66.5, "r²SCAN-D4": 62.1, "LC-ωPBE-D3(BJ)": 68.7, "ωB97M-V in C-PCM": 70.6}}, "net_reaction": {"about": "That bond's reaction with the neutral reagent, between separate molecules in the continuum with no explicit water, each at 1 mol/L but for water, which is pure. Against eight measured equilibria, ωB97M-V's net reactions are 28 kJ/mol (109%) too favourable for the four in which HF replaces a borate's OH, and 6 (47%) off on average for the rest.", "smiles": "O + O[Si](O)(F)O[SiH3] >> O[SiH3] + O[Si](O)(O)F", "free_energy_at_25_C_kJ_per_mol": {"ωB97M-V": 3.5, "PBE0-D3(BJ)": 3.8, "r²SCAN-D4": 2.5, "LC-ωPBE-D3(BJ)": 5.3, "CCSD(T)": 6.0, "ωB97M-V in C-PCM": 4.3}, "energy_without_thermal_terms_by_ωB97M-V_kJ_per_mol": 18.3}, "other_saddles_or_held_points": {"about": "These are the structures' own B3LYP-D4 energies, with no thermal terms, above the reactants' complex. None is on the paths above.", "list": [{"between": ["intermediate 3", "an adduct"], "is_a_saddle": true, "energy_kJ_per_mol": 67.0, "changing_bonds_ang": ["O–H 1.14", "O–H 1.29"]}, {"between": ["intermediate 1", "an adduct"], "is_a_saddle": true, "energy_kJ_per_mol": 70.4, "changing_bonds_ang": ["O–H 1.21", "O–H 1.21"]}, {"between": ["the products' complex", "intermediate 2"], "is_a_saddle": true, "energy_kJ_per_mol": 80.8, "changing_bonds_ang": ["Si–O 2.57"]}]}, "starts_in_the_search": 10105, "series": ["Si–OSiH₃, with OH or F on the centre, in which what changes is the number of F groups on the centre", "Si(OH)₂F–OSiH₃ with each etchant"], "structures_ang": {"the separate cluster": ["O -0.941 -0.602 2.108", "Si -0.196 0.343 1.020", "O 1.367 0.497 1.417", "F -0.907 1.789 1.046", "O -0.298 -0.211 -0.478", "Si 0.208 -0.415 -2.037", "H -1.900 -0.738 2.070", "H 1.624 0.772 2.311", "H -0.472 0.583 -2.893", "H -0.159 -1.785 -2.459", "H 1.676 -0.231 -2.105"], "the reactants' complex": ["O -0.586 -0.426 -1.873", "Si -1.692 -0.413 -0.687", "O -1.395 0.719 0.449", "F -3.059 -0.040 -1.442", "O -1.927 -1.808 0.058", "Si -1.537 -3.301 0.644", "O -0.271 2.145 -3.064", "O -0.573 -0.142 2.807", "S 0.941 -0.607 2.665", "O 1.214 -1.287 3.912", "O 1.736 0.626 2.496", "O 1.009 -1.457 1.476", "O -0.043 2.827 -0.498", "O 1.913 -0.673 -0.958", "O 2.146 1.659 0.161", "H -0.427 1.202 -2.843", "H -0.964 1.574 0.170", "H -1.411 -3.237 2.114", "H -2.649 -4.213 0.283", "H -0.284 -3.780 0.022", "H 1.306 2.189 -0.100", "H -1.064 2.427 -3.546", "H -0.908 0.237 1.939", "H 0.370 -0.564 -1.632", "H -0.157 2.745 -1.488", "H -0.193 3.755 -0.259", "H 2.622 -1.168 -1.396", "H 1.734 -1.117 -0.093", "H 2.160 0.826 -0.417", "H 1.990 1.303 1.102"], "saddle 1": ["O 1.186 -0.526 3.540", "Si 0.622 -1.380 2.269", "O -0.908 -1.064 1.709", "F 0.307 -2.772 3.079", "O 1.668 -1.880 1.144", "Si 2.341 -3.142 0.326", "O 1.030 0.634 1.178", "O -1.199 -0.405 -3.090", "S -0.531 -0.782 -1.852", "O 0.616 0.109 -1.548", "O -1.627 -0.462 -0.747", "O -0.175 -2.181 -1.743", "O -0.894 2.685 0.979", "O -0.059 2.659 -1.480", "O -1.886 2.339 -3.223", "H 1.513 0.365 3.346", "H -1.598 -1.661 2.040", "H 2.872 -2.636 -0.957", "H 1.339 -4.207 0.091", "H 3.455 -3.693 1.136", "H 0.338 1.327 1.249", "H 1.072 0.434 0.220", "H -1.315 -0.693 0.183", "H 0.310 1.720 -1.531", "H -0.780 3.510 1.480", "H -1.825 2.433 1.099", "H -0.844 2.660 -2.156", "H -0.437 2.748 -0.540", "H -2.792 2.498 -2.911", "H -1.800 1.361 -3.290"], "intermediate 1": ["O -0.586 0.455 2.579", "Si -0.408 -0.917 1.668", "O -1.275 -1.131 0.228", "F -1.564 -1.789 2.542", "O 0.788 -2.004 1.962", "Si 2.427 -2.131 2.054", "O 0.811 0.130 0.669", "O 0.178 0.549 -3.239", "S 0.660 -0.780 -2.833", "O 1.592 -0.696 -1.701", "O -0.604 -1.583 -2.300", "O 1.144 -1.562 -3.947", "O 0.612 2.782 0.382", "O -2.782 1.077 -0.598", "O -0.912 2.342 -1.714", "H -1.226 0.372 3.301", "H -1.997 -1.773 0.333", "H 2.995 -1.007 2.837", "H 3.030 -2.140 0.700", "H 2.732 -3.410 2.734", "H 1.119 -0.178 -0.231", "H 0.707 1.120 0.633", "H -0.827 -1.355 -1.345", "H -3.476 0.780 -1.208", "H 1.468 3.218 0.239", "H 0.174 3.284 1.090", "H -2.314 0.261 -0.307", "H -1.727 1.848 -1.286", "H -0.296 2.577 -0.951", "H -0.441 1.657 -2.292"], "saddle 2": ["O 0.852 1.822 -0.091", "Si 1.558 0.515 0.712", "O 3.191 0.381 0.987", "F 1.299 1.324 2.180", "O 1.735 -0.377 -0.800", "Si 3.045 -1.183 -1.416", "O -1.544 -2.019 -0.262", "O -2.048 1.395 -1.673", "S -2.626 1.677 -0.351", "O -2.775 0.439 0.439", "O -1.579 2.579 0.417", "O -3.833 2.471 -0.395", "O -1.426 -0.063 2.662", "O -0.455 -0.642 -2.106", "O 0.459 -0.682 1.296", "H -0.619 2.285 0.246", "H 3.507 0.768 1.817", "H 2.565 -1.851 -2.651", "H 4.145 -0.256 -1.772", "H 3.544 -2.215 -0.477", "H -0.912 -1.327 -1.495", "H -2.074 -2.821 -0.394", "H 0.915 1.782 -1.058", "H -2.159 -1.316 0.040", "H -1.797 -0.830 3.131", "H -2.069 0.172 1.934", "H 0.452 -0.481 -1.650", "H -1.013 0.193 -1.990", "H -0.455 -0.391 2.051", "H 0.117 -1.351 0.670"], "intermediate 2": ["O 1.391 1.429 -0.182", "Si 1.504 0.611 1.304", "O 2.987 0.097 1.862", "F 1.653 2.121 2.102", "O 1.294 -0.927 0.445", "Si 2.469 -1.943 -0.133", "O -1.038 -1.657 -0.241", "O -2.878 -0.159 0.786", "S -2.980 1.309 0.825", "O -2.049 1.791 2.008", "O -2.460 1.919 -0.409", "O -4.297 1.792 1.175", "O -0.896 -1.185 -2.822", "O -0.458 1.253 -1.888", "O 0.084 0.344 2.186", "H 1.500 2.390 -0.095", "H 3.473 0.751 2.386", "H 1.790 -2.850 -1.092", "H 3.531 -1.195 -0.845", "H 3.072 -2.761 0.946", "H -0.582 0.343 -2.294", "H -1.735 -1.033 0.151", "H 0.341 1.241 -1.226", "H -1.067 -1.565 -1.242", "H -1.185 1.251 2.066", "H -1.676 -1.282 -3.394", "H -0.096 -1.335 0.054", "H -1.276 1.464 -1.325", "H -0.170 -1.646 -3.275", "H -0.244 -0.568 2.170"], "saddle 3": ["O 0.813 1.095 -0.467", "Si 1.435 -0.275 0.283", "O 3.033 -0.688 0.164", "F 1.666 0.631 1.707", "O 1.158 -1.243 -1.259", "Si 2.285 -2.132 -2.134", "O -0.174 1.722 3.404", "O -2.179 1.192 -1.723", "S -2.609 1.746 -0.432", "O -3.028 0.681 0.494", "O -1.329 2.427 0.213", "O -3.576 2.815 -0.545", "O -1.573 -0.179 2.455", "O -1.131 -1.213 -2.039", "O 0.343 -1.259 1.103", "H -0.485 1.905 0.010", "H 3.615 -0.360 0.865", "H 1.504 -2.720 -3.249", "H 3.343 -1.257 -2.679", "H 2.860 -3.213 -1.306", "H -1.529 -0.299 -1.914", "H -0.481 2.599 3.123", "H 0.698 1.022 -1.427", "H -1.104 0.633 2.893", "H -2.174 0.180 1.723", "H 0.595 1.519 2.830", "H 0.019 -1.227 -1.675", "H -1.179 -1.411 -2.990", "H -0.825 -0.671 1.964", "H 0.009 -2.021 0.606"], "intermediate 3": ["O 0.598 1.230 0.175", "Si 1.038 0.117 1.340", "O 2.504 0.193 2.093", "F 0.190 0.949 2.509", "O 2.007 -0.840 -0.022", "Si 3.659 -1.223 -0.044", "O -2.001 -0.826 -1.692", "O -2.452 1.852 -1.393", "S -2.616 2.515 -0.097", "O -2.982 1.554 0.962", "O -1.197 3.100 0.299", "O -3.480 3.676 -0.125", "O -2.422 -0.969 0.838", "O 0.633 -1.510 -2.015", "O 0.060 -1.233 1.524", "H -0.487 2.375 0.276", "H 2.527 0.646 2.949", "H 3.839 -1.947 -1.322", "H 4.467 0.011 -0.038", "H 3.987 -2.103 1.094", "H -0.318 -1.245 -1.924", "H -2.162 0.151 -1.706", "H 0.946 1.121 -0.722", "H -2.621 -1.215 -2.328", "H -2.324 -1.081 -0.174", "H -2.656 0.017 0.947", "H 1.440 -1.122 -0.860", "H 0.952 -1.064 -2.816", "H -1.479 -1.091 1.202", "H 0.350 -2.039 1.069"], "saddle 4": ["O 0.424 1.163 0.580", "Si 0.879 0.164 1.790", "O 2.466 -0.049 2.122", "F 0.438 1.126 3.043", "O 1.559 -1.217 0.096", "Si 3.163 -1.438 -0.332", "O 0.138 0.910 -2.083", "O -2.297 2.073 -1.607", "S -2.871 2.156 -0.263", "O -3.260 0.828 0.248", "O -1.723 2.691 0.699", "O -3.925 3.137 -0.123", "O -2.023 -1.427 0.229", "O -0.394 -1.652 -1.715", "O -0.153 -1.109 2.054", "H -0.902 2.107 0.668", "H 2.836 0.476 2.848", "H 3.156 -2.175 -1.619", "H 3.833 -0.132 -0.513", "H 3.858 -2.241 0.696", "H -0.228 -0.750 -2.100", "H 0.689 1.354 -2.745", "H 0.526 0.954 -0.383", "H -0.715 1.403 -2.043", "H -1.466 -1.551 -0.625", "H -2.492 -0.523 0.182", "H 0.875 -1.510 -0.558", "H -0.458 -2.288 -2.443", "H -1.346 -1.361 0.974", "H -0.585 -1.119 2.924"], "the products' complex": ["O -2.055 -0.987 1.418", "Si -2.116 0.563 0.993", "O -1.923 0.829 -0.615", "F -3.589 1.028 1.427", "O 0.656 -1.476 -1.807", "Si -0.169 -1.457 -3.249", "O -1.056 1.523 1.754", "O 1.759 0.736 -0.652", "S 1.319 2.121 -0.923", "O 0.093 1.989 -1.926", "O 2.293 2.899 -1.646", "O 0.805 2.757 0.292", "O 1.842 -0.692 1.566", "O 0.108 -2.373 0.658", "O 0.737 0.444 3.535", "H -1.275 -1.548 1.159", "H -2.387 0.270 -1.260", "H -1.500 -0.817 -3.095", "H -0.345 -2.874 -3.636", "H 0.606 -0.726 -4.280", "H -0.382 2.035 1.233", "H 0.016 0.918 3.060", "H 1.850 -0.051 0.795", "H -0.696 1.579 -1.465", "H 1.277 1.133 3.953", "H 1.193 -1.430 1.290", "H 0.247 -2.212 -0.312", "H 0.188 -3.328 0.808", "H 1.069 -0.644 -1.471", "H 1.435 -0.208 2.395"], "saddle 5": ["O 0.456 1.363 0.076", "Si 1.012 0.587 1.465", "O 2.638 0.404 1.709", "F 0.901 1.992 2.391", "O 1.111 -0.977 0.464", "Si 2.443 -1.934 0.103", "O -1.046 -1.525 -0.500", "O -4.243 2.092 1.237", "S -2.925 1.516 1.075", "O -2.499 1.119 2.559", "O -2.911 0.275 0.294", "O -1.923 2.477 0.594", "O -0.669 -0.973 -3.150", "O 0.990 0.807 -2.255", "O -0.173 -0.122 2.422", "H -0.349 1.929 0.200", "H 3.061 1.082 2.256", "H 1.904 -3.015 -0.755", "H 3.456 -1.162 -0.646", "H 3.019 -2.510 1.335", "H 0.334 0.138 -2.650", "H -1.709 -0.859 -0.181", "H 0.724 1.040 -1.232", "H -0.987 -1.398 -1.478", "H -1.610 0.644 2.562", "H -0.268 -1.663 -3.704", "H 0.096 -1.250 -0.012", "H 0.946 1.622 -2.786", "H -1.431 -0.639 -3.653", "H -0.351 -1.061 2.260"]}, "run_times": ["search by a learned potential (OrbMol-v2) plus a model of solvation (30 atoms): 1,125 s on 32 vCPUs (AMD EPYC).", "convergence of saddles, with the descents to their ends, by B3LYP-D4 in C-PCM water, in PySCF, 8 runs (30 atoms): 360 to 1,301 s each on 16 vCPUs (AMD EPYC).", "relaxation of the lowest candidates by B3LYP-D4 in C-PCM water, in PySCF, 6 runs (30 atoms): 49 to 793 s each on 16 vCPUs (AMD EPYC, Intel Xeon).", "vibrations by B3LYP-D4 in C-PCM water, in PySCF, 10 runs (30 atoms): 789 to 1,294 s each on 32 vCPUs (AMD EPYC, Intel Xeon).", "def2-TZVPD single points in PySCF, in four functionals in SMD water, and in ωB97M-V also in C-PCM and a vacuum, 12 runs (30 atoms): 799 to 1,182 s each on 8 vCPUs (AMD EPYC).", "search by a learned potential (OrbMol-v2) plus a model of solvation, 2 runs (11 to 19 atoms): 97 to 861 s each on 16 vCPUs (AMD EPYC).", "relaxation of the lowest candidates by B3LYP-D4 in C-PCM water, in PySCF, 4 runs (3 to 11 atoms): 17 to 236 s each on 4 vCPUs (AMD EPYC).", "vibrations by B3LYP-D4 in C-PCM water, in PySCF, 4 runs (3 to 11 atoms): 7 to 245 s each on 4 vCPUs (AMD EPYC).", "relaxation of the lowest candidates by B3LYP-D4 in C-PCM water, in PySCF (19 atoms): 231 s on 8 vCPUs (AMD EPYC).", "vibrations by B3LYP-D4 in C-PCM water, in PySCF (19 atoms): 285 s on 16 vCPUs (AMD EPYC).", "search by a learned potential (OrbMol-v2) plus a model of solvation, 3 runs (3 to 8 atoms): 10 to 142 s each on 4 vCPUs (AMD EPYC).", "def2-TZVPD single points in PySCF, in four functionals in SMD water, and in ωB97M-V also in C-PCM and a vacuum, 5 runs (3 to 19 atoms): 18 to 340 s each on 4 vCPUs (AMD EPYC)."]}